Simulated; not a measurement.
{"formula": "SrAuSn", "space_group": "C2/m", "property": "Mössbauer parameters", "of": {"nucleus": "119Sn"}, "method": {"name": "r²SCAN", "program": "dft", "known_error": "In our tests its isomer shifts missed 27 measured ones by 0.12 mm/s on average, and its splittings were typically a quarter off, and too large for tin(II)."}, "notes": ["The parameters are for atoms at rest. Velocities are for the γ ray of 23.87 keV. The splitting has the sign of eQVzz, for the excited level's tabulated quadrupole moment Q of −132 mb (Stone, IAEA, INDC(NDS)-0833, 2021).", "The isomer shift is against CaSnO₃ or SnO₂, from the density at the nucleus by a straight line that is fitted to the measured shifts of 27 sites. How well it ranks similar crystals hasn't been tested.", "Spin–orbit coupling is left out, which can move the gradients at and beside Au and Sn. In our tests it moved some heavy elements' by next to nothing, and Bi's in Bi₂Se₃ by over half."], "values": {"sites": {"Sn": {"isomer_shift_mm_per_s": 2.07, "quadrupole_splitting_mm_per_s": -1.11, "Vzz_1e21_V_per_m2": 13.3, "asymmetry": 0.13, "Vzz_axis": "at 74° to its shortest bond (to Au)"}}}, "structure": {"cell": {"a": 11.39, "b": 4.749, "c": 7.882, "beta": 131.54}, "sites": [["Sr", "4i", 0.0523, 0, 0.3158], ["Au", "4i", 0.3347, 0, 0.2876], ["Sn", "4i", 0.3353, 0, 0.9053]], "relaxed_in": "r²SCAN", "starting_structure": "a calculated one from the Alexandria database"}, "ground_state": {"method": "r²SCAN", "program": "dft", "energy_above_hull_meV_per_atom": 66, "magnetic_order": "none"}, "notes_on_the_results": {"notes": ["By Löwdin's projections, Sn's valence shell holds 1.43 s and 2.94 p electrons, of which the p orbital along the axis of Vzz holds 0.84 electrons, and the two across it 1.05 each on average. These counts move charge from anions to cations, so they compare only between sites with like neighbours, and to about 0.03 electron. In our tests such counts followed large changes of a gradient, but not always those of about 10%. In a few test crystals an s electron was worth about +3.6 mm/s of shift, and a p electron −0.4.", "The remaining notes are on the crystal's structure and ground state.", "The crystal lies 66 meV per atom above another structure of this formula, a measured one (COD 1510302) in space group Pnma."]}, "run_times": {"this_property": ["r²SCAN single point with electric field gradients, 2 runs (6 atoms): 23 s (1,215 k-points) and 26 s (2,592 k-points) on 16 vCPUs (Intel Xeon).", "r²SCAN single point (6 atoms, 576 k-points): 49 s on 4 vCPUs (Intel Xeon).", "Together these used 16 vCPU-minutes."]}}